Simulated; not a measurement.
{"formula": "HfZrO4", "space_group": "P-4m2", "property": "pair of antisites", "of": {"defect": "Hf and Zr on each other's sites", "charge": 0}, "method": {"name": "r²SCAN supercell, relaxed in a fixed cell", "program": "dft", "known_error": "It wasn't checked against measurement; in seven tests a larger cell changed it by up to 0.34 eV, and may change it by more where the two atoms aren't neighbours or leave their sites."}, "notes": ["Two nearby atoms of unlike elements, from among Hf and Zr, were exchanged in a supercell of 96 atoms that repeats every 10.4 Å, and all atoms were relaxed in the fixed cell.", "Only the neutral defect was calculated, though in a crystal with a gap a charged one may cost less.", "The values leave out spin–orbit coupling.", "The remaining notes are on the crystal's structure and ground state.", "The gap in r²SCAN is typically 20 to 30% too narrow, by our tests."], "values": {"energy_to_exchange_two_nearby_atoms_eV": -0.01}, "structure": {"cell": {"a": 3.589, "c": 5.215}, "sites": [["Hf", "1a", 0, 0, 0], ["Zr", "1c", 0.5, 0.5, 0.5], ["O", "2g", 0, 0.5, 0.1951], ["O", "2g", 0, 0.5, 0.6979]], "relaxed_in": "r²SCAN", "starting_structure": "an ordered model of a disordered alloy, made by putting other elements into a structure from the Materials Project or the Crystallography Open Database and relaxing it with the learned potential PET-OMat"}, "ground_state": {"method": "r²SCAN", "program": "dft", "energy_above_hull_meV_per_atom": 38, "magnetic_order": "none"}, "notes_on_the_results": {"notes": ["The pair is Hf–Zr (3.64 Å), whose exchange takes −0.01 eV. Since that is below zero, the crystal is lower with some atoms exchanged than in this order.", "The mean distance to the atoms that were nearest to each site goes from 2.06 to 2.07 Å with Zr on Hf's site (4 O) and from 2.07 to 2.06 Å with Hf on Zr's site (4 O).", "The crystal's gap in r²SCAN is 4.85 eV, and the swap leaves no level deep in it, and no free electrons or holes.", "A learned potential (PET-OMat) gave DFT its first guess, and found no other low minimum by pushing the atoms around this pair, leaving aside any in which it goes back."]}, "run_times": {"this_property": ["The learned potential PET-OMat, relaxations of a supercell with an antisite pair (96 atoms, 1 defect position): 46 s on 16 vCPUs (AMD EPYC).", "r²SCAN relaxation in a fixed cell, 2 runs (96 atoms, 2×2×2 k-mesh, 4 steps): 57 to 62 s each on 16 vCPUs (AMD EPYC).", "r²SCAN single point, 3 runs (96 atoms): from 71 s (2×2×2 k-mesh, spin-polarised) to 2.3 min (3×3×3 k-mesh) on 16 vCPUs (AMD EPYC), summing to 4.9 min.", "r²SCAN single point, 2 runs (6 atoms): 6 s (128 k-points) and 8 s (432 k-points) on 4 vCPUs (AMD EPYC).", "Together these used 2.0 vCPU-hours.", "Its runs, timed or not, include those on the perfect crystal."]}}